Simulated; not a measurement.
{"formula": "C3H3F3LiNO3S", "space_group": "P2_1/c", "property": "band gap under pressure", "method": {"name": "r²SCAN+rVV10, from cells of slightly less and more volume with the shape and atoms relaxed, at 0 K", "program": "dft", "known_error": "In our tests of r²SCAN on nine mostly stiff crystals without moments, the gap's dE/d ln V was on average 1.0 eV from the measured one and its dE/dP 7 meV per GPa, though a soft crystal's error per GPa can be many times that."}, "notes": ["Its molecules, chains or layers are only weakly bound to one another, so the modulus, and any slope per GPa, is rough.", "The remaining notes are on the crystal's structure and ground state.", "The gap in r²SCAN+rVV10 is typically 20 to 30% too narrow, by our tests."], "structure": {"cell": {"a": 5.37, "b": 14.238, "c": 9.164, "beta": 89.57}, "sites": [["Li", "4e", 0.2113, 0.0609, 0.1725], ["C", "4e", 0.2186, 0.7429, 0.5506], ["C", "4e", 0.258, 0.0769, 0.5105], ["C", "4e", 0.2649, 0.1075, 0.66], ["O", "4e", 0.1143, 0.6094, 0.363], ["O", "4e", 0.2592, 0.5658, 0.6059], ["O", "4e", 0.4518, 0.1357, 0.0707], ["N", "4e", 0.2514, 0.0546, 0.3898], ["H", "4e", 0.0957, 0.0854, 0.7169], ["H", "4e", 0.2774, 0.1841, 0.6628], ["H", "4e", 0.4273, 0.078, 0.7141], ["S", "4e", 0.2923, 0.6254, 0.4784], ["F", "4e", -0.0103, 0.7435, 0.6082], ["F", "4e", 0.2295, 0.6927, 0.9444], ["F", "4e", 0.3822, 0.7342, 0.1529]], "relaxed_in": "r²SCAN+rVV10", "starting_structure": "a measured one from the Crystallography Open Database"}, "values": {"gap_slope_with_pressure_meV_per_GPa": null, "gap_slope_with_log_volume_eV": null, "least_direct_gap_slope_with_log_volume_eV": -1.93, "hydrostatic_bulk_modulus_GPa": 12.7}, "ground_state": {"method": "r²SCAN+rVV10", "program": "dft", "energy_above_hull_meV_per_atom": 292, "band_gap_eV": 6.75, "magnetic_order": "none"}, "notes_on_the_results": {"notes": ["With 2% less and more volume (steps of 0.02 in ln V), and the shape and atoms relaxed, the pressure changes by +0.27 and −0.23 GPa, which is a bulk modulus of 12.7 GPa. Each 1% of volume changes a by 0.20%, b by 0.48% and c by 0.32%, and the angles too.", "The r²SCAN+rVV10 gap changes by 0 meV when squeezed and by −22 meV when stretched. Those make no single slope, as the bottom of the conduction bands moves to another k-point when stretched. The squeezed side alone gives a dE/d ln V of 0.00 eV and the stretched side −1.10, and neither counts as a result.", "The least direct gap changes by +38 meV when squeezed and by −39 meV when stretched, so its dE/d ln V is −1.93 eV and its dE/dP is 152.3 meV per GPa.", "The remaining notes are on the crystal's structure and ground state.", "Its volume ends 8% smaller than in the measured structure from which it began. The calculation leaves out thermal and zero-point expansion."]}, "run_times": {"this_property": ["r²SCAN+rVV10 relaxation in a fixed cell, 7 runs (60 atoms, 60 k-points): from 45 s (8 steps) to 2.6 min (9 steps) on 16 vCPUs, summing to 10 min.", "r²SCAN+rVV10 single point with band energies, 3 runs (60 atoms, 16 k-points): from 12 s (bands at 31 k-points) to 43 s (bands at 30 k-points) on 16 vCPUs, summing to 70 s.", "Together these used 3.0 vCPU-hours."]}}